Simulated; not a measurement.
{"reaction": "Mo(CO)5(thf) → Mo(CO)5 + THF", "what": "Loss of thf from pentacarbonyl(tetrahydrofuran)molybdenum as a neutral molecule, in the gas", "ligands": {"CO": "carbonyl", "thf": "tetrahydrofuran"}, "about": "Each species is calculated as one uncharged molecule in vacuum, in its lowest form found, whatever its form in a real solid, liquid or vapour. Molecules are chosen to fill series, and some have never been made.", "series": ["Loss of thf from M(CO)5(thf) as a neutral molecule, in the gas", "Loss of L from Mo(CO)5L as a neutral molecule, in the gas"], "method": {"program": "The DFT code, in Gaussian basis sets, with all electrons and scalar relativity (X2C).", "structures": "Shapes, conformers and spins were searched with the learned potential OrbMol-v2. The lowest few of each spin were then relaxed in PBE0-D3(BJ), which also gave the harmonic vibrations. That used x2c-TZVPPall on C and H, and the energies' basis on other atoms.", "energies": "Single points on those structures, each with a search for lower electronic states, in x2c-TZVPPall (quadruple zeta from K on) with added diffuse functions, and with no counterpoise correction. Open shells are unrestricted, and so is a singlet where that lowers it. Each species has the spin that is lowest in ωB97M-V, which is the main method. ωB97M(2) is a double hybrid. Its second-order term can fail badly for a partly filled d shell, above all in the first row.", "CCSD(T)": "On restricted Hartree–Fock orbitals, in x2c-TZVPPall, plus MP2's change on going to x2c-QZVPPall with added diffuse functions. Hf to Hg instead have cc-pwCVTZ-PP and cc-pwCVQZ-PP, with core potentials. The valence is correlated, with any shells just under it, and the rest is frozen. It isn't extrapolated to a complete basis.", "thermal_terms": "An ideal gas at 1 bar, of rigid rotors with PBE0-D3(BJ)'s unscaled harmonic vibrations. The entropy of modes under about 100 cm⁻¹ is damped by Grimme's formula. Only one conformer counts, so entropies and free energies of floppy molecules are rough. All the methods share these terms, and the spin–orbit shift.", "charges_and_bond_orders": "Intrinsic charges and spin populations come from the DFT code's own form of intrinsic atomic orbitals, and bond orders are Wiberg–Mayer indices in similar orbitals.", "spin_orbit_coupling": "Its shift is that of self-consistent two-component PBE0, in a triple-zeta basis with spin–orbit core potentials on heavy atoms. A light degenerate radical has its first-order lowering instead, and a free F, Cl or Br atom has its hydride's shift plus that lowering (an atom's from the DFT code's built-in PBE atom)."}, "check_against_measurements": "On 25 measured binding enthalpies of neutral ligands (mostly CO on transition metals, and amines and ethers on group 13), ωB97M-V is off by a mean of 13 kJ/mol (12%), and misses the marks that were set beforehand. Its changes between like molecules are 52% off, and 23 of the 27 clear ones have the right sign. The other methods' mean errors are PBE0-D3(BJ) 14% (a miss), r²SCAN-D4 17% (a miss), ωB97M(2) 27% (a miss), CCSD(T) 9.9% on 18. CCSD(T)'s leaves out 2 cases with a free Cu atom or opposed spins, withheld by a rule made after this check showed that such values can be far off.", "check_of_the_search": "Of 139 random reactions that were searched again, with 2.5 times the effort and other random starts, 0 of 263 species and 2 of 32 saddles came out over 4 kJ/mol lower. The largest fall in a barrier was 41 kJ/mol (13%). The reaction enthalpies moved by a mean of 0.1 kJ/mol (0.04%). That leaves out 1 whose repeat hadn't ended.", "products_less_reactants": {"enthalpy_at_298_K_kJ_per_mol": {"ωB97M-V": 102.5, "PBE0-D3(BJ)": 102.4, "r²SCAN-D4": 106.3, "ωB97M(2)": 112.2, "CCSD(T)": 111.3}, "agreement": "The 5 values agree on its sign. They span 10 kJ/mol, or 10% of ωB97M-V's.", "its_parts_kJ_per_mol": {"ωB97M-V electronic energy": 109.3, "spin–orbit shift": -0.1, "PBE0-D3(BJ) zero-point energy": -5.0, "heating to 298 K": -1.8}, "PBE0-D3(BJ)_entropy_at_298_K_J_per_mol_K": 161, "ωB97M-V_Gibbs_energy_at_1_bar_kJ_per_mol": {"298 K": 54, "500 K": 19, "700 K": -16}, "D3(BJ)_dispersion's_part_of_PBE0's_value_kJ_per_mol": 21.7}, "the_broken_bond_in_PBE0-D3(BJ)": {"ligand": "thf", "distances_Å": {"Mo–O": 2.285}, "bond_order": 0.2, "relaxed_force_constant_N_per_m": 96, "ligand's_intrinsic_charge_e": 0.14, "ligand's_Bader_charge_e": 0.05, "electronic_energy_to_part_the_unrelaxed_fragments_kJ_per_mol": 112, "their_relaxation_afterwards_kJ_per_mol": {"the rest": -1, "the ligand": -2}}, "ceilings_on_the_rate": {"method": "A rough ceiling, as no path was searched: the equilibrium constant, times the rate at which the two products would rejoin if every collision of hard spheres 5 Å across did so, and at most kT/h. A barrier to rejoining, a change of spin or the need to line up makes the real rate lower, perhaps by powers of ten. It's the forward rate alone, in the high-pressure limit, so a small molecule at a reactor's pressure can be far slower, and a surface far faster. The rates aren't checked against measurements, and an error of 10 kJ/mol changes one 8-fold at 300 °C. The methods share their entropies, whose error can be tenfold too, and isn't in the spread.", "200 °C": {"log10_of_the_rate_per_s": {"ωB97M-V": 7.1, "PBE0-D3(BJ)": 7.1, "r²SCAN-D4": 6.7, "ωB97M(2)": 6.0, "CCSD(T)": 6.1}, "spread_across_methods_in_powers_of_ten": 1.1, "in_ωB97M-V": {"set_by": "the products' parting", "ΔH_kJ_per_mol": 100, "log10_of_the_prefactor_of_exp(−ΔH/RT)_per_s": 18.1}}, "300 °C": {"log10_of_the_rate_per_s": {"ωB97M-V": 9.1, "PBE0-D3(BJ)": 9.1, "r²SCAN-D4": 8.8, "ωB97M(2)": 8.2, "CCSD(T)": 8.3}, "spread_across_methods_in_powers_of_ten": 0.9, "in_ωB97M-V": {"set_by": "the products' parting", "ΔH_kJ_per_mol": 98, "log10_of_the_prefactor_of_exp(−ΔH/RT)_per_s": 18.1}}, "400 °C": {"log10_of_the_rate_per_s": {"ωB97M-V": 10.5, "PBE0-D3(BJ)": 10.5, "r²SCAN-D4": 10.2, "ωB97M(2)": 9.8, "CCSD(T)": 9.8}, "spread_across_methods_in_powers_of_ten": 0.8, "in_ωB97M-V": {"set_by": "the products' parting", "ΔH_kJ_per_mol": 97, "log10_of_the_prefactor_of_exp(−ΔH/RT)_per_s": 18.0}}}, "species": [{"species": "Mo(CO)5(thf)", "name": "pentacarbonyl(tetrahydrofuran)molybdenum", "formula": "C9H8MoO6", "spin": "singlet", "spins_tried": ["singlet", "triplet", "quintet"], "starts_relaxed": {"by the learned potential": 34, "by DFT, until clearly higher": 5}, "in_PBE0-D3(BJ)": {"bonds_to_the_centre": [{"ligand": "CO", "count": 1, "distances_Å": {"Mo–C": 1.953}, "bond_order": 1.11, "relaxed_force_constant_N_per_m": 310, "ligand's_intrinsic_charge_e": -0.1}, {"ligand": "CO", "count": 4, "distances_Å": {"Mo–C": 2.04}, "bond_order": 0.83, "relaxed_force_constant_N_per_m": 198, "ligand's_intrinsic_charge_e": -0.08}, {"ligand": "thf", "count": 1, "distances_Å": {"Mo–O": 2.285}, "bond_order": 0.2, "relaxed_force_constant_N_per_m": 96, "ligand's_intrinsic_charge_e": 0.14}], "angles_degrees": {"C–Mo–C": [88, 90, 175, 176], "C–Mo–O": [92, 93, 180]}, "centre's_charge_e": {"intrinsic": 0.27, "Bader": 1.36}, "dipole_moment_D": 7.26, "highest_filled_level_eV": -6.13, "orbital_gap_eV": 4.28, "zero_point_energy_kJ_per_mol": 421.4, "entropy_at_298_K_J_per_mol_K": 577, "strongest_harmonic_infrared_bands_[cm⁻¹,km/mol]": [[382, 84], [627, 111], [937, 112], [2033, 1034], [2053, 4445]], "atoms_Å": "Mo 0.000 0.000 0.000; C -1.488 -0.464 -1.177; O -2.364 -0.736 -1.868; C -0.468 1.959 -0.326; O -0.789 3.029 -0.558; C -1.317 -0.057 1.559; O -2.109 -0.108 2.379; C 0.336 -2.001 0.220; O 0.460 -3.133 0.293; C 1.198 0.021 -1.653; O 1.803 0.015 -2.619; C 3.111 1.744 2.848; C 3.760 0.396 2.554; C 3.057 -0.022 1.280; O 1.742 0.540 1.377; C 1.673 1.502 2.438; H 3.557 2.525 2.229; H 3.198 2.046 3.891; H 3.547 -0.313 3.356; H 4.840 0.457 2.429; H 2.954 -1.101 1.164; H 3.542 0.385 0.388; H 1.166 2.390 2.058; H 1.076 1.076 3.250"}}, {"species": "Mo(CO)5", "name": "pentacarbonylmolybdenum", "formula": "C5MoO5", "spin": "singlet", "spins_tried": ["singlet", "triplet", "quintet"], "starts_relaxed": {"by the learned potential": 42, "by DFT, until clearly higher": 4}, "in_PBE0-D3(BJ)": {"bonds_to_the_centre": [{"ligand": "CO", "count": 4, "distances_Å": {"Mo–C": 2.046}, "bond_order": 0.82, "relaxed_force_constant_N_per_m": 198, "ligand's_intrinsic_charge_e": -0.05}, {"ligand": "CO", "count": 1, "distances_Å": {"Mo–C": 1.924}, "bond_order": 1.24, "relaxed_force_constant_N_per_m": 331, "ligand's_intrinsic_charge_e": -0.04}], "angles_degrees": {"C–Mo–C": [88, 90, 177]}, "centre's_charge_e": {"intrinsic": 0.24, "Bader": 1.26}, "dipole_moment_D": 2.69, "highest_filled_level_eV": -7.0, "orbital_gap_eV": 3.77, "zero_point_energy_kJ_per_mol": 109.0, "entropy_at_298_K_J_per_mol_K": 441, "strongest_harmonic_infrared_bands_[cm⁻¹,km/mol]": [[390, 134], [609, 67], [637, 66], [2043, 948], [2081, 4539]], "atoms_Å": "Mo 0.000 0.000 0.000; C 1.717 0.763 -0.808; O 2.634 1.202 -1.319; C -0.893 0.400 -1.657; O -1.426 0.639 -2.645; C -1.771 -0.740 0.709; O -2.786 -1.134 1.038; C -0.516 1.865 0.662; O -0.837 2.914 0.965; C 0.463 -1.842 -0.761; O 0.684 -2.846 -1.246"}}, {"species": "THF", "name": "tetrahydrofuran", "formula": "C4H8O", "smiles": "C1CCOC1", "spin": "singlet"}], "run_times": ["search over shapes, conformers and spins, with the learned potential OrbMol-v2, 3 runs (11 to 24 atoms): 16 to 153 s each on 4 vCPUs (AMD EPYC, Intel Xeon).", "PBE0-D3(BJ) relaxations and vibrations, in the DFT code (24 atoms): 1,770 s on 16 vCPUs (AMD EPYC).", "single points in four functionals, with PBE0's charges and bond orders, in the DFT code (24 atoms): 225 s on 16 vCPUs (AMD EPYC).", "PBE0-D3(BJ) relaxations and vibrations, in the DFT code (11 atoms): 749 s on 8 vCPUs (AMD EPYC).", "single points in four functionals, with PBE0's charges and bond orders, in the DFT code (11 atoms): 157 s on 8 vCPUs (AMD EPYC).", "PBE0-D3(BJ) relaxations and vibrations, in the DFT code (13 atoms): 22 s on 4 vCPUs (AMD EPYC).", "single points in four functionals, with PBE0's charges and bond orders, in the DFT code (13 atoms): 46 s on 4 vCPUs (AMD EPYC).", "PBE0 single points without and with spin–orbit coupling, in the DFT code (24 atoms): 68 s on 8 vCPUs (AMD EPYC).", "CCSD(T) in a triple-zeta basis, and MP2 in a quadruple-zeta one, in the DFT code (24 atoms): 84 s on one H200.", "PBE0 single points without and with spin–orbit coupling, in the DFT code, 2 runs (11 to 13 atoms): 5 to 14 s each on 4 vCPUs (AMD EPYC).", "CCSD(T) in a triple-zeta basis, and MP2 in a quadruple-zeta one, in the DFT code, 2 runs (11 to 13 atoms): 18 to 331 s each on 16 vCPUs (AMD EPYC).", "PBE0-D3(BJ) single points of the two unrelaxed fragments, in the DFT code (11 atoms): 16 s on 8 vCPUs (AMD EPYC)."]}